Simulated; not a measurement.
{"formula": "Sr2TcO4", "space_group": "I4/mmm", "property": "phonon spectrum", "method": {"name": "harmonic phonons by finite displacements in r²SCAN", "program": "The DFT code for the forces and phonopy 4.13 for the interpolation, with our own scripts for the force constants and sums", "known_error": "In our tests of r²SCAN on magnetic insulators, mostly with a U, the highest optical frequency at Γ, without any longitudinal shift, was typically 1% from the measured one and at worst 35% (17 crystals), and the entropy, which lacks the spins' part, up to 22% too low (4)."}, "notes": ["The force constants are from frozen waves at 8 distinct wavevectors, on a superlattice that is at least 11 Å across.", "Its magnetic state has less symmetry than its space group, as has any distortion that comes with it, which can split modes, and where it makes two kinds of one named point, the softer is listed.", "The LO–TO splitting is from Born charges and ε∞ found by perturbation theory with PBEsol+U, on the crystal as relaxed in PBEsol+U, with a U of 3.5 eV on Tc, so the longitudinal modes and the highest frequency are less sure than the rest.", "The optical frequencies at Γ are without the shift of the longitudinal modes.", "The sums over the modes are given whether or not the crystal survives to each temperature, and leave out anharmonicity, thermal expansion and the spins' part.", "An instability between the calculated wavevectors could be missed, as could a weak one to a uniform strain.", "The Debye temperature is that of a Debye spectrum with the same mean frequency, and can lie far from the usual one, which rests on the sound waves.", "The dispersion's lines are in the reciprocal axes of the conventional cell, and run from Γ up to the wave that doubles the primitive cell. A point with * is interpolated, which is least sure for the lowest branches, and can make a real mode imaginary. At ζ = 0 the longitudinal modes have their shift for that direction. The moments make some equivalent directions unlike. Each line is only one of those, and its indices don't say which.", "Wavevectors q are in the reciprocal axes of the conventional cell.", "The remaining notes are on the crystal's structure and ground state.", "r²SCAN can choose the wrong magnetic order, or give one to a crystal that really has none."], "caution": "The crystal's structure or ground state is in some doubt; see the notes after the results.", "structure": {"cell": {"a": 3.925, "c": 12.677}, "sites": [["Sr", "4e", 0, 0, 0.3538], ["Tc", "2a", 0, 0, 0], ["O", "4c", 0, 0.5, 0], ["O", "4e", 0, 0, 0.1619]], "relaxed_in": "r²SCAN", "starting_structure": "a calculated one from the Materials Project"}, "values": {"has_imaginary_modes": false, "highest_frequency_cm-1": 835, "optical_frequencies_at_gamma_cm-1": [108, 108, 131, 132, 190, 204, 234, 234, 253, 254, 330, 350, 350, 401, 460, 577, 633, 633], "highest_longitudinal_frequency_at_gamma_cm-1": 770, "frequencies_at_zone_boundary_cm-1": {"q = (1/2, 1/2, 0)": [67, 86, 95, 109, 127, 139, 140, 167, 198, 221, 232, 259, 351, 351, 363, 364, 413, 470, 525, 773, 835], "q = (0, 0, 1)": [71, 71, 91, 91, 133, 133, 146, 173, 182, 206, 206, 272, 272, 329, 350, 350, 416, 597, 627, 633, 633], "q = (1/2, 0, 1/2)": [96, 96, 109, 126, 140, 142, 149, 192, 208, 237, 262, 289, 290, 304, 371, 386, 410, 503, 540, 628, 819]}, "dispersion_cm-1": {"(ζ, 0, 0)": {"ζ = 0": [0, 0, 0, 108, 108, 131, 171, 190, 204, 234, 234, 253, 268, 330, 350, 396, 401, 460, 577, 633, 770], "ζ = 1/4*": [66, 74, 104, 113, 123, 143, 163, 175, 228, 233, 240, 264, 289, 330, 345, 392, 405, 466, 563, 642, 813], "ζ = 1/2*": [96, 96, 102, 132, 139, 149, 152, 177, 210, 238, 266, 288, 291, 307, 367, 382, 419, 493, 545, 628, 819], "ζ = 3/4*": [86, 90, 94, 116, 142, 145, 166, 176, 205, 211, 217, 279, 293, 330, 339, 382, 406, 544, 550, 644, 784], "ζ = 1": [71, 71, 91, 91, 133, 133, 146, 173, 182, 206, 206, 272, 272, 329, 350, 350, 416, 597, 627, 633, 633]}, "(ζ, ζ, 0)": {"ζ = 0": [0, 0, 0, 108, 108, 131, 171, 190, 204, 234, 234, 253, 268, 330, 350, 396, 401, 460, 577, 633, 770], "ζ = 1/8*": [52, 59, 89, 106, 112, 147, 162, 185, 216, 226, 244, 257, 285, 335, 339, 398, 401, 463, 569, 665, 787], "ζ = 1/4*": [89, 90, 105, 113, 124, 164, 173, 177, 209, 239, 240, 247, 317, 327, 347, 385, 408, 469, 552, 725, 817], "ζ = 3/8*": [86, 100, 103, 125, 125, 150, 154, 169, 199, 215, 236, 257, 341, 349, 358, 363, 411, 471, 534, 764, 832], "ζ = 1/2": [67, 86, 95, 109, 127, 139, 140, 167, 198, 221, 232, 259, 351, 351, 363, 364, 413, 470, 525, 773, 835]}, "(0, 0, ζ)": {"ζ = 0": [0, 0, 0, 108, 108, 131, 132, 204, 210, 234, 234, 253, 254, 330, 349, 350, 428, 577, 633, 633, 641], "ζ = 1/4*": [22, 22, 44, 107, 107, 132, 132, 200, 209, 228, 228, 258, 259, 330, 349, 350, 426, 579, 633, 633, 640], "ζ = 1/2*": [43, 43, 87, 103, 103, 132, 132, 192, 202, 217, 218, 265, 266, 330, 350, 350, 422, 586, 633, 633, 636], "ζ = 3/4*": [62, 62, 96, 96, 124, 133, 133, 185, 187, 209, 210, 270, 271, 329, 350, 350, 418, 593, 630, 633, 633], "ζ = 1": [71, 71, 91, 91, 133, 133, 146, 173, 182, 206, 206, 272, 272, 329, 350, 350, 416, 597, 627, 633, 633]}}, "density_of_states": {"bin_width_cm-1": 50, "percent_of_modes": [0, 10, 17, 14, 12, 7, 9, 8, 5, 3, 5, 2, 1, 2, 1, 2, 4]}, "mean_frequency_cm-1": 298, "mean_frequency_by_element_cm-1": {"Sr": 134, "Tc": 264, "O": 389}, "debye_temperature_of_the_mean_frequency_K": 573, "widest_gap_cm-1": 32, "branch_groups": [{"branches": 17, "range_cm-1": [0, 428], "kinetic_energy_percent": {"O": 48, "Sr": 35, "Tc": 16}}, {"branches": 4, "range_cm-1": [460, 835], "kinetic_energy_percent": {"O": 94}}], "zero_point_energy_meV_per_atom": 55.5, "vibrational_free_energy_meV_per_atom": {"50 K": 55, "100 K": 53, "200 K": 41, "298 K": 21, "600 K": -80, "1000 K": -270}, "vibrational_entropy_J_per_K_mol_atoms": {"50 K": 1.6, "100 K": 6.5, "200 K": 16.1, "298 K": 23.7, "600 K": 39.2, "1000 K": 51.5}, "isochoric_heat_capacity_J_per_K_mol_atoms": {"50 K": 4.0, "100 K": 10.3, "200 K": 17.3, "298 K": 20.5, "600 K": 23.6, "1000 K": 24.4}, "isochoric_specific_heat_at_298_K_J_per_g_K": 0.425, "mean_on_site_force_constant_N_per_m": {"Sr": 107, "Tc": 508, "O": 180}, "rms_displacement_along_one_axis_at_298_K_Å": {"Sr": 0.081, "Tc": 0.053, "O": 0.092}, "rms_displacement_along_one_axis_at_0_K_Å": {"Sr": 0.04, "Tc": 0.029, "O": 0.06}, "rms_displacement_by_axis_at_298_K_Å": {"Sr": {"c": 0.067, "perpendicular to c": 0.087}, "Tc": {"c": 0.059, "perpendicular to c": 0.049}, "O": {"c": 0.087, "perpendicular to c": 0.094}}}, "ground_state": {"method": "r²SCAN", "program": "dft", "energy_above_hull_meV_per_atom": 0, "magnetic_order": "antiferromagnetic"}, "notes_on_the_results": {"notes": ["The zone's boundary is listed only where a wave doubles the cell. The softest mode there has 66% of its kinetic energy on O and 34% on Sr. O moves furthest.", "The forces are those of its calculated antiferromagnetic order at 0 K.", "The remaining notes are on the crystal's structure and ground state.", "Without a U, the gap in r²SCAN of a compound with moments on an open d shell can be several times too narrow."]}, "run_times": {"this_property": ["r²SCAN single point (14 atoms, 128 k-points, spin-polarised): 22 s on 4 vCPUs (AMD EPYC).", "r²SCAN single point, 51 runs (spin-polarised): from 9 s (14 atoms, 128 k-points) to 54 s (28 atoms, 64 k-points) on 16 vCPUs, summing to 23 min.", "PBEsol+U single point, 2 runs (14 atoms, spin-polarised): 10 s (48 k-points) and 18 s (200 k-points) on 4 vCPUs (AMD EPYC).", "PBEsol+U relaxation (14 atoms, 48 k-points, spin-polarised, 5 steps): 12 s on 4 vCPUs (AMD EPYC).", "PBEsol+U single point with band energies (14 atoms, 200 k-points, bands at 60 k-points, spin-polarised): 11 s on 16 vCPUs (AMD EPYC).", "PBEsol+U single point with band energies (14 atoms, 200 k-points, bands at 17 k-points, spin-polarised): 21 s on 4 vCPUs (AMD EPYC).", "PBEsol+U DFPT permittivity and Born charges with their ground state (14 atoms, 96 k-points, 384-point k-mesh for the field's response in a reduced basis, 640-point k-mesh for the sum of the electric susceptibility, spin-polarised): 2.7 min on 16 vCPUs (AMD EPYC).", "phonopy, phonon spectrum and thermal properties from given force constants (7 atoms): 3 s on 4 vCPUs (AMD EPYC).", "phonopy, phonon density of states from given force constants (7 atoms): 2 s on 4 vCPUs (AMD EPYC).", "phonopy, phonon dispersion from given force constants (7 atoms): 2 s on 4 vCPUs (AMD EPYC).", "Together these used 7.0 vCPU-hours."]}}